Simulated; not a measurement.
{"formula": "La5Sb4S", "space_group": "I4/m", "property": "orbital make-up of the electronic states", "method": {"name": "r²SCAN+rVV10, with Löwdin's projections of the states", "program": "our DFT code", "known_error": "In our tests on 61 crystals, our DFT code and VASP agreed within 0.05 eV on a centre and 1 point on a share nine times in ten, but another choice of orbitals often changes a share by 10 to 60% of itself, and typically moves a centre by 0.1 eV, or by 0.3 for an early metal's d and 0.7 for a metal's p."}, "notes": ["Our DFT code projects the states on free atoms' orbitals, made orthogonal by Löwdin's method, and our own script averages over energy, so counts and shares are approximate.", "A shell's centre is the mean energy of the middle 80% of its filled states, over all its element's atoms, and its marks are the means around their 10% and 90% points. Its count includes its share of the bonds, so a formally empty shell has one too.", "Energies are from the Fermi level, and states are counted down to −12 eV, or −17 for La 5d, Sb 5s, Sb 5p and S 3p. A shell may have gaps between its marks, so its centre is a mean and needn't be a level. Weight in a distant band can pull a mark far out, and the centre too.", "Densities of states are of both spins, and are converged to about 5%, except beside narrow peaks and in dips. Those at the Fermi level are averaged over about 0.1 eV, so beside a steep edge they take in its tail.", "The rest of the states lies in shells that aren't named, such as most elements' outer s, or in no orbital, as between the atoms. Most metals' empty p shells aren't projected on, so their neighbours' counts and shares take in part of that weight.", "The d shell of La is wide enough to take in part of the neighbours' states, so its weight in the filled states and at the Fermi level can be too high.", "The f shell of La is empty in the free atom, so its count is mixed in from other states, and its weight in the filled states and at the Fermi level depends much on the projection.", "These states are calculated without spin–orbit coupling, which would split Sb 5p."], "values": {"filled_shells": {"La 5d": {"electrons_per_atom": 2.0, "centre_eV": null, "lower_mark_eV": null, "upper_mark_eV": -1.0}, "La 4f": {"electrons_per_atom": 0.2, "centre_eV": -1.85, "lower_mark_eV": -4.5, "upper_mark_eV": -0.7}, "Sb 5s": {"electrons_per_atom": 1.5, "centre_eV": -9.03, "lower_mark_eV": -9.4, "upper_mark_eV": -8.6}, "Sb 5p": {"electrons_per_atom": 3.7, "centre_eV": -2.23, "lower_mark_eV": -3.2, "upper_mark_eV": -1.4}, "S 3p": {"electrons_per_atom": 4.7, "centre_eV": -4.08, "lower_mark_eV": -4.4, "upper_mark_eV": -3.2}}, "states_at_the_fermi_level_per_eV_per_atom": 0.26, "mean_states_per_eV_per_atom_in_ranges_from_the_fermi_level": {"−1.5 to 0 eV": 0.27, "−0.3 to 0 eV": 0.2, "0 to 0.3 eV": 0.32, "0 to 1.5 eV": 0.78}, "shares_at_the_fermi_level_percent": {"La 5d": 73, "Sb 5p": 11, "La 4f": 10, "S 3p": 1, "the rest": 4}, "states_at_the_fermi_level_per_eV_per_atom_of_its_element": {"La 5d": 0.38, "La 4f": 0.053, "Sb 5s": 0.001, "Sb 5p": 0.074, "S 3p": 0.027}}, "structure": {"cell": {"a": 10.122, "c": 6.43}, "sites": [["La", "2a", 0, 0, 0], ["La", "8h", 0.2097, 0.4022, 0], ["Sb", "8h", 0.0961, 0.6995, 0], ["S", "2b", 0, 0, 0.5]], "relaxed_in": "r²SCAN+rVV10", "starting_structure": "a calculated one from the Alexandria database"}, "ground_state": {"method": "r²SCAN+rVV10", "program": "our DFT code", "energy_above_hull_meV_per_atom": 22, "magnetic_order": "none"}, "notes_on_the_results": {"notes": ["Part of La 5d lies far down, among the s bands, which pull its lower mark down to −7.6 eV, and can pull its centre too, which comes out at −2.72 eV, so neither is given as a value.", "Within 1.5 eV of the Fermi level the density of states, per eV and atom and averaged over about 0.1 eV, is highest (2.07) at the upper end of that range. Within 1.5 eV of the Fermi level it is lowest (0.044) at −0.70 eV."]}, "run_times": {"this_property": ["Our DFT code, r²SCAN+rVV10 single point with density of states (10 atoms, 7×7×7 k-mesh, 12×12×12 k-mesh for the density of states): 53 s on 16 vCPUs (AMD EPYC)."]}}